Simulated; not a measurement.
{"formula": "CoB", "space_group": "Cmcm", "property": "plasma frequency and Fermi velocity", "method": {"name": "r²SCAN", "program": "The DFT code and BoltzTraP2 26.3.1", "known_error": "In our tests on 28 metals, its plasma frequencies missed the measured ones by 13% in the median and were mostly too high, most of all in the magnets Fe and FeSn, at 1.7 and 2.6 times the measured."}, "notes": ["BoltzTraP2 interpolated the bands from 896 irreducible k-points. The sums over the Fermi surface are at 300 K, without spin–orbit coupling, averaged over magnetic domains. The plasma frequency is Drude's, unscreened. All electrons are taken to have one mean free path λ, which isn't calculated. Correlations that make electrons heavier are left out.", "These are the figures of the magnetic order that is given, and can change much with that order.", "The remaining notes are on the crystal's structure and ground state.", "r²SCAN puts the magnetic metals Cr, Fe and Co too low in energy beside many of their compounds, so one that has been made can seem unstable, most of all where that element is among its competing phases."], "caution": "The crystal's structure or ground state is in some doubt; see the notes after the results.", "values": {"plasma_frequency_eV": 3.39, "rms_fermi_velocity_1e5_m_per_s": 3.38, "resistivity_times_mean_free_path_1e-16_ohm_m2": 15.0, "lowest_plasma_frequency_eV": 2.56, "highest_plasma_frequency_eV": 4.07, "resistivity_times_mean_free_path_along_best_axis_1e-16_ohm_m2": 11.3, "resistivity_times_mean_free_path_along_worst_axis_1e-16_ohm_m2": 26.8}, "structure": {"cell": {"a": 2.843, "b": 7.128, "c": 3.014}, "sites": [["Co", "4c", 0, 0.1387, 0.25], ["B", "4c", 0, 0.4269, 0.25]], "relaxed_in": "r²SCAN", "starting_structure": "a calculated one from the Alexandria database"}, "ground_state": {"method": "r²SCAN", "program": "dft", "energy_above_hull_meV_per_atom": 20, "magnetic_order": "antiferromagnetic", "kind_of_order_is_decided_in_this_method": false}, "notes_on_the_results": {"notes": ["The plasma frequency is 4.07 eV along a, 3.38 along c and 2.56 along b, with a root mean square of 3.39. On their own k-mesh, these sums have 0.29 states per eV and atom at the Fermi level.", "The resistivity times λ is 11.3 × 10⁻¹⁶ Ω m² along a, 13.4 along c and 26.8 along b, with a harmonic mean of 15.0.", "The remaining notes are on the crystal's structure and ground state.", "The crystal lies 20 meV per atom above another structure of this formula, a measured one (COD 9008945) in space group Pnma.", "The magnetic order is undecided, since the lowest states are too close to rank with confidence. DFT often gives a metal weak moments that the real one lacks, so this one's may not be real."]}, "run_times": {"this_property": ["r²SCAN single point with band energies, 3 runs (8 atoms, 3,648 k-points, spin-polarised): from 19 s (bands at 320 k-points) to 30 s (bands at 896 k-points) on 16 vCPUs (AMD EPYC), summing to 69 s.", "BoltzTraP2, band interpolation and Boltzmann transport, 2 runs (8 atoms, 8 bands): 8 s (320 irreducible k-points) and 11 s (896 irreducible k-points) on 4 vCPUs (AMD EPYC).", "Together these used 20 vCPU-minutes."]}}